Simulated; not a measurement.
{"formula": "Rb2VI4Br2", "space_group": "C2/m", "property": "relaxed structure and formation energy", "method": {"name": "r²SCAN+U+rVV10 (U = 1 eV on V)", "program": "dft", "known_error": "On oxides and halides with a U in our tests, it missed measured formation enthalpies by 0.03 eV per atom and volumes by 2% on average. Its competing phases and elements may have used any of our builds. Put on one zero, their energies agreed within 0.13 meV per atom in nine of ten, but about one magnetic run in fifty ended in another state."}, "notes": ["A learned potential took the relaxation's first steps, and DFT finished it. No distortion of lower symmetry was looked for, except any that an order of spins or orbitals brings, so the crystal may be unstable against one.", "The values with spin–orbit coupling rest on a further run, with no atom moved and the spins started along c. All the others leave it out.", "The hull is built from a list of measured and predicted phases of these elements, in the same method. Most of those were relaxed by a learned potential and then loosely by DFT, which in a few left the potential's cell as it was.", "The energies of the metals with a U, and of O₂, F₂ and Cl₂, each have a shift that is fitted to measured formation enthalpies.", "The formation energy is relative to bcc Rb, V's fitted energy, solid I₂ and solid Br₂.", "Our list of phases has no other structure of this formula, so none was compared.", "Its two gaps alone don't show whether spin–orbit coupling has inverted the bands.", "In our tests on five chlorides and bromides, the gap in r²SCAN with a U was up to 1.5 eV too narrow.", "r²SCAN+U+rVV10 can choose the wrong magnetic order, or give one to a crystal that really has none.", "A U can give moments to a compound with one d electron that really has none, as it does the metal SrVO₃, and VO₂, whose ions really pair."], "caution": "Some of these results are doubtful; see the notes after them.", "values": {"formation_energy_eV_per_atom": -1.098, "energy_above_hull_meV_per_atom": 94, "band_gap_eV": 0.24, "gap_is_direct": false, "least_direct_gap_eV": 0.29, "density_g_per_cm3": 4.52, "volume_Å3_per_atom": 36.27, "magnetic_order": "ferromagnetic", "kind_of_order_is_decided_in_this_method": false, "net_moment_μB_per_formula_unit": 1.0, "formation_energy_with_spin_orbit_eV_per_atom": -1.09, "band_gap_with_spin_orbit_eV": 0.16, "dimensions_of_bonding": 3, "is_polar": false, "nearest_neighbours_Å": {"V–Br": 2.39, "V–I": 2.79, "Rb–Br": 3.63}, "neighbours": {"Rb": "3 Br (1 at 3.63 and 2 at 4.01 Å) and 8 I (4 at 3.76, 2 at 3.83 and 2 at 3.90 Å)", "V": "2 Br at 2.39 Å (180° apart) and 4 I at 2.79 Å [VBr₂I₄ octahedron]", "I": "1 V at 2.79 Å and 4 Rb (2 at 3.76, 1 at 3.83 and 1 at 3.90 Å)", "Br": "1 V at 2.39 Å and 3 Rb (1 at 3.63 and 2 at 4.01 Å)"}, "lowest_mixture_of_other_formulas": [{"formula": "RbI3", "space_group": "Pnma", "share_of_atoms": 0.444, "formation_energy_eV_per_atom": -0.905, "structure_is_from": "the Materials Project"}, {"formula": "RbVBr3", "space_group": "P6_3/mmc", "share_of_atoms": 0.37, "formation_energy_eV_per_atom": -1.558, "structure_is_from": "the Materials Project"}, {"formula": "VI2", "space_group": "P-3m1", "share_of_atoms": 0.111, "formation_energy_eV_per_atom": -0.774, "structure_is_from": "the Materials Project"}, {"formula": "RbI", "space_group": "Fm-3m", "share_of_atoms": 0.074, "formation_energy_eV_per_atom": -1.71, "structure_is_from": "the Materials Project"}], "energy_above_that_mixture_meV_per_atom": 94}, "structure": {"cell": {"a": 12.86, "b": 8.008, "c": 6.422, "beta": 99.16}, "sites": [["Rb", "4i", 0.3535, 0, 0.2195], ["V", "2a", 0, 0, 0], ["I", "8j", 0.1078, 0.246, 0.2554], ["Br", "4i", 0.1351, 0, 0.784]], "relaxed_in": "r²SCAN+U+rVV10 (U = 1 eV on V)", "before_relaxation": {"source": "a calculated one from the Alexandria database", "space_group": "C2/m", "cell": {"a": 13.308, "b": 8.118, "c": 6.709, "beta": 97.84}, "sites": [["Rb", "4i", 0.3486, 0, 0.2148], ["V", "2a", 0, 0, 0], ["I", "8j", 0.1011, 0.2423, 0.2441], ["Br", "4i", 0.1351, 0, 0.7912]]}}, "notes_on_the_results": {"notes": ["Another state ties with parallel spins, which are shown by convention.", "The magnetic order is undecided, since the lowest states are too close to rank with confidence.", "Occupations of the d shells' natural orbitals, out of 1 for each spin, with U = 1 eV on V: V, majority 1.00, 0.50, 0.42, 0.28, 0.27 and minority 0.36, 0.34, 0.14 × 2, 0.07.", "The electrons with a U may settle in several states, and this is the lowest that a search found in this cell.", "The band gap is indirect, from a point near k = (0.41, 0, 0.33) to the zone-boundary point k = (0.5, 0.5, 0). Both edges of the gap belong to the majority spin. The least direct gap within one spin lies at a point near k = (0.23, 0, 0.34). Here k is in the reciprocal axes of the conventional cell."]}, "run_times": {"relaxation_and_ground_state": ["The learned potential PET-OMat, first guess at the structure, which DFT may not use (9 atoms): 10 s on 4 vCPUs (Intel Xeon).", "r²SCAN+U+rVV10 single point, 14 runs (9 atoms): from 9 s (60 k-points, light settings) to 59 s (30 k-points, spin-polarised) on 4 vCPUs (Intel Xeon), summing to 5.4 min.", "r²SCAN+U+rVV10 single point, 9 runs (spin-polarised): from 6 s (9 atoms, 64 k-points, light settings) to 37 s (18 atoms, 30 k-points, light settings) on 16 vCPUs, summing to 3.0 min.", "r²SCAN+U+rVV10 search for the lowest filling of the orbitals, 2 runs (9 atoms, 9 k-points, spin-polarised, light settings): 24 s to 4.5 min each on 4 vCPUs (Intel Xeon).", "r²SCAN+U+rVV10 relaxation, 4 runs (spin-polarised): from 18 s (9 atoms, 135 k-points, 2 steps) to 48 s (18 atoms, 72 k-points, 2 steps) on 16 vCPUs (Intel Xeon), summing to 2.2 min.", "r²SCAN+U+rVV10 single point with band energies, 4 runs (9 atoms, spin-polarised): from 13 s (36 k-points, bands at 17 k-points) to 29 s (144 k-points, bands at 145 k-points) on 16 vCPUs (Intel Xeon), summing to 81 s.", "r²SCAN+U+rVV10+SOC single point with band energies, 2 runs (9 atoms, 36 k-points): 28 s (bands at 17 k-points) and 45 s (with a search for the band edges over many further k-points) on 16 vCPUs (Intel Xeon).", "Together these used 2.8 vCPU-hours."]}}